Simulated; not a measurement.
{"material": "amorphous Si₄₇Al₃₂B₂₁ oxynitride with 5% N", "family": "silicate glasses and oxynitrides", "design": {"base": "Si", "second": "B", "second_percent": 21, "third": "Al", "third_percent": 32, "fourth": null, "fourth_percent": 0, "nitrogen": 5}, "nominal_atomic_percent": {"Al": 11.88, "B": 7.8, "N": 3.14, "O": 59.72, "Si": 17.45}, "method": "One cell of this glass, which learned potentials quenched from the melt and DFT then relaxed. One cell's values scatter about the glass's. Springs kept the hot anions from pairing. So fast a quench leaves more disorder than a real glass has, and the composition may really crystallise or unmix. VASP then calculated the cells in r²SCAN+rVV10 at one k-point, without spin. A cell counts as relaxed if no force is over 0.15 eV/Å. A learned potential proposes how the ions follow a strain or a field, and directions in which it slides are pinned. That can leave one cell's modulus a fifth too high. The moduli are Voigt's averages, an upper bound. Neighbours are counted within 1.32 times the cation's usual distance to its three nearest anions, and their means are over the cations. The mean bond length averages each kind of bond's median. The formation energy is from the elements' crystals and molecules, whose runs had their own cutoff and k-meshes, with no correction. The electrons' responses are plain r²SCAN's. The spectrum is of independent electrons on a finer mesh, with the empty bands raised by HSE06's shift. Tauc's line is fitted where α is 30,000 to 200,000 per cm, and no gap is given where it ends well below the cells' lowest transitions. The index is at 633 nm, from ε∞ in a finite field, with that spectrum's dispersion.", "check_against_measurements": {"summary": "Against measurements on dense films and bulk glasses of oxides and oxynitrides, this method's mean error, and its root-mean-square error in a change, were: density 1% low and 5% (45 cases); Young's modulus 18% low and 21% (29 cases); index 1% high and 3% (34 cases); dielectric constant κ 3% low and 37% (76 cases); Tauc gap 13% low and 23% (31 cases, and 1 with no value). Over amorphous materials of all sorts, they were 1% high and 2% for 50 bond lengths, and 1% high and 13% for 53 coordination numbers. No formation energy or thermal conductivity was compared.", "properties": {"density": {"bar": "met", "least_change_taken_as_resolved": "12%"}, "Young's modulus": {"bar": "missed, with an error in a change of 21% (23% among films), against a bar of 11% and 64% for predicting no change", "least_change_taken_as_resolved": "26%"}, "refractive index": {"bar": "missed, with an error in a change of 4.1% among films, against a bar of 3.5% and 19% for predicting no change", "least_change_taken_as_resolved": "7%"}, "dielectric constant κ": {"bar": "missed, with an error in a change of 37% (45% among films), against a bar of 15% and 90% for predicting no change", "least_change_taken_as_resolved": "57%"}, "Tauc gap": {"bar": "missed, with an error in a change of 23%, against a bar of 9% and 39% for predicting no change", "least_change_taken_as_resolved": "26%"}, "mean bond length": {"bar": "missed, with an error in a change of 2.7% among films, against a bar of 2% and 22% for predicting no change", "least_change_taken_as_resolved": "4%"}, "mean coordination number": {"bar": "missed, with an error in a change of 13% (15% among films), against a bar of 10% and 69% for predicting no change", "least_change_taken_as_resolved": "17%"}}}, "atoms_in_the_cell": {"Al": 12, "B": 7, "N": 3, "O": 58, "Si": 17}, "density_g_per_cm3": 2.432, "youngs_modulus_gpa": 74.442, "mean_coordination": 3.833, "mean_bond_length_angstrom": 1.642, "formation_energy_ev_per_atom": -2.809, "bulk_modulus_gpa": 51.598, "shear_modulus_gpa": 29.551, "failures": [], "structure_from_the_learned_potential": {"cubic_cell_side_angstrom": 10.826, "positions_angstrom": {"Al": [[9.283, 9.214, 5.068], [4.497, 6.443, 3.194], [6.797, 3.276, 9.887], [1.713, 10.474, 8.364], [6.33, 9.655, 6.234], [5.082, 4.475, 0.863], [1.611, 2.965, 7.713], [7.465, 6.746, 4.892], [8.853, 0.559, 10.461], [0.397, 10.477, 3.435], [3.545, 0.077, 5.108], [9.701, 8.571, 1.733]], "B": [[6.322, 1.713, 0.928], [3.967, 2.854, 5.994], [2.855, 10.349, 10.751], [7.931, 6.407, 2.04], [3.453, 6.696, 7.595], [0.428, 3.271, 5.164], [2.147, 5.015, 4.44]], "N": [[6.027, 4.911, 7.171], [7.003, 0.623, 6.434], [1.301, 4.322, 5.14]], "O": [[7.543, 8.6, 5.193], [3.936, 8.018, 2.941], [1.911, 0.712, 4.419], [5.707, 6.196, 4.654], [2.964, 10.051, 9.447], [9.61, 3.342, 1.759], [1.587, 6.366, 10.108], [8.132, 6.504, 3.338], [6.326, 2.11, 8.724], [6.31, 8.771, 7.696], [0.149, 7.621, 1.176], [1.388, 3.162, 10.74], [5.348, 5.806, 1.871], [3.45, 9.558, 0.872], [10.519, 10.686, 5.215], [2.158, 7.011, 7.726], [8.452, 3.602, 10.162], [2.096, 10.814, 6.672], [4.045, 10.537, 3.256], [3.188, 2.736, 7.046], [1.649, 9.438, 2.869], [3.88, 6.451, 6.329], [9.839, 9.183, 3.367], [4.719, 9.804, 5.661], [10.306, 2.869, 4.289], [6.399, 9.612, 2.103], [10.451, 0.922, 2.585], [7.399, 1.078, 0.472], [8.74, 8.587, 8.803], [10.521, 6.798, 8.345], [9.905, 8.344, 6.381], [6.211, 3.068, 0.754], [2.105, 0.613, 0.352], [1.344, 2.89, 2.46], [4.544, 1.667, 5.404], [1.466, 5.307, 1.6], [4.314, 3.996, 5.35], [5.616, 4.651, 9.897], [4.31, 6.5, 8.646], [3.579, 3.745, 1.19], [6.424, 0.777, 3.831], [3.037, 5.651, 3.807], [0.607, 2.261, 6.284], [8.079, 7.696, 1.37], [1.164, 4.532, 8.199], [5.263, 1.1, 1.517], [6.617, 8.976, 10.302], [1.367, 1.479, 8.773], [8.532, 0.66, 8.748], [6.964, 6.671, 9.088], [10.178, 5.371, 0.094], [7.913, 5.298, 1.282], [8.83, 9.827, 0.71], [10.415, 1.182, 10.702], [0.322, 9.483, 8.434], [6.79, 3.115, 5.218], [8.162, 5.408, 5.809], [8.223, 3.003, 7.298]], "Si": [[5.555, 0.049, 2.683], [10.121, 8.328, 7.969], [7.432, 4.111, 6.405], [2.009, 3.801, 1.297], [7.17, 8.275, 8.914], [7.548, 1.52, 7.821], [4.975, 5.366, 5.898], [9.062, 4.348, 0.606], [3.164, 9.287, 2.437], [0.634, 6.226, 0.567], [5.736, 5.724, 8.662], [0.967, 0.714, 5.741], [10.607, 2.504, 2.711], [7.326, 9.114, 0.885], [6.286, 1.574, 5.24], [1.071, 1.615, 10.418], [1.118, 6.091, 8.581]]}}, "structure_relaxed_by_dft": {"cubic_cell_side_angstrom": 10.803, "positions_angstrom": {"Al": [[9.253, 9.212, 5.057], [4.491, 6.419, 3.194], [6.783, 3.242, 9.864], [1.734, 10.445, 8.343], [6.31, 9.628, 6.203], [5.105, 4.476, 0.865], [1.614, 2.951, 7.716], [7.461, 6.73, 4.869], [8.839, 0.55, 10.429], [0.397, 10.466, 3.434], [3.52, 0.085, 5.1], [9.67, 8.56, 1.73]], "B": [[6.296, 1.686, 0.91], [3.955, 2.851, 6.0], [2.869, 10.291, 10.722], [7.901, 6.386, 2.02], [3.446, 6.7, 7.58], [0.427, 3.307, 5.168], [2.136, 5.02, 4.451]], "N": [[6.014, 4.906, 7.164], [6.996, 0.613, 6.394], [1.282, 4.369, 5.187]], "O": [[7.522, 8.583, 5.16], [3.925, 7.997, 2.974], [1.877, 0.709, 4.402], [5.706, 6.172, 4.632], [2.992, 10.007, 9.413], [9.606, 3.354, 1.75], [1.6, 6.384, 10.086], [8.124, 6.468, 3.318], [6.311, 2.084, 8.694], [6.31, 8.737, 7.66], [0.138, 7.607, 1.173], [1.419, 3.135, 10.734], [5.364, 5.824, 1.861], [3.455, 9.495, 0.873], [10.466, 10.676, 5.219], [2.143, 7.0, 7.691], [8.438, 3.574, 10.126], [2.098, 10.791, 6.648], [4.015, 10.516, 3.247], [3.197, 2.72, 7.069], [1.629, 9.411, 2.854], [3.903, 6.482, 6.318], [9.811, 9.174, 3.364], [4.701, 9.788, 5.636], [10.287, 2.897, 4.29], [6.378, 9.59, 2.109], [10.416, 0.932, 2.589], [7.375, 1.054, 0.445], [8.726, 8.578, 8.811], [10.489, 6.784, 8.335], [9.864, 8.335, 6.372], [6.203, 3.05, 0.761], [2.103, 0.57, 0.353], [1.358, 2.891, 2.486], [4.524, 1.667, 5.392], [1.465, 5.295, 1.595], [4.281, 4.003, 5.362], [5.616, 4.629, 9.882], [4.287, 6.476, 8.641], [3.598, 3.759, 1.208], [6.39, 0.821, 3.785], [3.044, 5.612, 3.791], [0.617, 2.268, 6.284], [8.04, 7.689, 1.367], [1.174, 4.518, 8.209], [5.221, 1.062, 1.465], [6.581, 8.98, 10.274], [1.379, 1.46, 8.76], [8.523, 0.641, 8.714], [6.942, 6.664, 9.099], [10.177, 5.351, 0.065], [7.895, 5.289, 1.241], [8.811, 9.808, 0.702], [10.392, 1.186, 10.682], [0.338, 9.459, 8.419], [6.76, 3.124, 5.21], [8.156, 5.407, 5.806], [8.213, 2.986, 7.276]], "Si": [[5.52, 0.05, 2.666], [10.096, 8.316, 7.96], [7.425, 4.106, 6.396], [2.025, 3.791, 1.311], [7.154, 8.264, 8.9], [7.537, 1.499, 7.784], [4.97, 5.369, 5.887], [9.052, 4.339, 0.582], [3.151, 9.253, 2.441], [0.64, 6.219, 0.561], [5.722, 5.715, 8.658], [0.945, 0.719, 5.741], [10.586, 2.513, 2.716], [7.298, 9.107, 0.878], [6.265, 1.576, 5.219], [1.08, 1.592, 10.405], [1.113, 6.083, 8.565]]}}, "run_times": ["melt and quench on the learned potential PET-MAD-S 1.6 (with VASP's single points, to correct its pressure), 6 runs (97 atoms): 5,519 to 5,736 s each on 4 vCPUs (AMD EPYC).", "r²SCAN+rVV10 relaxation in VASP, 6 runs (97 atoms): 286 to 665 s each on 16 vCPUs (AMD EPYC).", "r²SCAN response to a field in VASP, 4 runs (97 atoms): 571 to 1,305 s each on 16 vCPUs (AMD EPYC, Intel Xeon).", "r²SCAN+rVV10 force constants in VASP, 4 runs (97 atoms): 421 to 651 s each on 16 vCPUs (AMD EPYC).", "r²SCAN+rVV10 elastic constants in VASP, 6 runs (97 atoms): 509 to 1,043 s each on 16 vCPUs (AMD EPYC, Intel Xeon).", "HSE06 levels in VASP, 4 runs (97 atoms): 63 to 171 s each on 16 vCPUs (AMD EPYC, Intel Xeon).", "r²SCAN optical spectrum in VASP, 4 runs (97 atoms): 450 to 712 s each on 16 vCPUs (AMD EPYC).", "r²SCAN response to a field in VASP (again, by damped steps, as the Born charges had missed their sum rule), 2 runs (97 atoms): 2,014 to 2,084 s each on 16 vCPUs (AMD EPYC)."]}